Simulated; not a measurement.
{"formula": "ZnBe2Se3", "space_group": "Cc", "property": "phonon spectrum", "method": {"name": "harmonic phonons by finite displacements in r²SCAN", "program": "The DFT code for the forces and phonopy 4.13 for the interpolation, with our own scripts for the force constants and sums", "known_error": "In our tests of r²SCAN on insulators without moments, the highest optical frequency at Γ, without any longitudinal shift, was typically 1.3% from the measured one (91 crystals) and the entropy at 298 K 1.2% (62), with nine in ten within about 6 and 4%, but one soft polar mode was 30% too low."}, "notes": ["The force constants are from frozen waves at 6 distinct wavevectors, on a superlattice that is at least 13 Å across.", "The LO–TO splitting is from Born charges and ε∞ found by perturbation theory with r²SCAN.", "The optical frequencies at Γ are without the shift of the longitudinal modes.", "The sums over the modes are given whether or not the crystal survives to each temperature, and leave out anharmonicity and thermal expansion.", "An instability between the calculated wavevectors could be missed, as could a weak one to a uniform strain.", "The Debye temperature is that of a Debye spectrum with the same mean frequency, and can lie far from the usual one, which rests on the sound waves.", "The dispersion's lines are in the reciprocal axes of the conventional cell, and run from Γ up to the wave that doubles the primitive cell. A point with * is interpolated, which is least sure for the lowest branches, and can make a real mode imaginary. At ζ = 0 the longitudinal modes have their shift for that direction.", "Wavevectors q are in the reciprocal axes of the conventional cell. After ≡ comes the shortest equivalent one.", "The remaining notes are on the crystal's structure and ground state.", "The gap in r²SCAN is typically 20 to 30% too narrow, by our tests."], "structure": {"cell": {"a": 6.517, "b": 11.322, "c": 6.505, "beta": 109.1}, "sites": [["Zn", "4a", 0, 0.0863, 0], ["Be", "4a", -0.0002, 0.4167, 0.0014], ["Be", "4a", 0.002, 0.2543, 0.502], ["Se", "4a", 0.1047, 0.4183, 0.3682], ["Se", "4a", 0.1349, 0.2621, 0.8701], ["Se", "4a", 0.1394, 0.0951, 0.3934]], "relaxed_in": "r²SCAN", "starting_structure": "a calculated one from the Alexandria database"}, "values": {"has_imaginary_modes": false, "highest_frequency_cm-1": 549, "optical_frequencies_at_gamma_cm-1": [78, 79, 96, 105, 121, 124, 140, 145, 157, 162, 188, 189, 194, 197, 205, 221, 226, 227, 229, 230, 233, 425, 431, 443, 448, 461, 473, 476, 489, 491, 504, 510, 523], "highest_longitudinal_frequency_at_gamma_cm-1": 541, "frequencies_at_zone_boundary_cm-1": {"q = (0, 0, 1/2)": [62, 62, 64, 64, 96, 96, 128, 128, 141, 141, 146, 146, 157, 157, 185, 185, 199, 199, 220, 220, 228, 228, 239, 239, 426, 426, 446, 446, 468, 468, 490, 490, 505, 505, 527, 527], "q = (1, 0, 0) ≡ (0, 1, 0)": [66, 68, 77, 79, 94, 95, 105, 107, 123, 134, 142, 147, 156, 158, 187, 192, 210, 212, 223, 225, 227, 228, 229, 233, 423, 430, 441, 451, 455, 469, 485, 493, 510, 510, 538, 547], "q = (1/2, 1/2, 0)": [69, 79, 84, 90, 97, 100, 114, 119, 134, 138, 147, 150, 153, 157, 181, 190, 194, 195, 220, 221, 225, 228, 239, 239, 428, 434, 441, 444, 452, 466, 484, 498, 505, 511, 515, 543], "q = (1/2, 1/2, 1/2)": [74, 77, 78, 87, 93, 100, 101, 118, 124, 131, 134, 143, 160, 162, 178, 179, 211, 212, 224, 224, 225, 227, 231, 232, 425, 430, 433, 442, 446, 466, 491, 505, 514, 531, 533, 549], "q = (1, 0, 1/2) ≡ (0, 1, 1/2)": [81, 81, 92, 92, 104, 104, 119, 119, 127, 127, 143, 143, 168, 168, 174, 174, 194, 194, 218, 218, 228, 228, 239, 239, 430, 430, 438, 438, 456, 456, 490, 490, 513, 513, 539, 539]}, "dispersion_cm-1": {"(ζ, 0, 0)": {"ζ = 0": [0, 0, 0, 78, 79, 96, 105, 122, 124, 140, 145, 158, 162, 188, 189, 194, 197, 205, 224, 226, 227, 229, 233, 235, 431, 431, 444, 448, 461, 473, 489, 491, 491, 510, 523, 538], "ζ = 1/2*": [60, 67, 89, 93, 96, 102, 112, 118, 133, 141, 145, 151, 160, 168, 174, 191, 193, 194, 218, 218, 228, 229, 239, 239, 430, 431, 443, 444, 453, 464, 490, 499, 499, 508, 522, 541], "ζ = 1": [66, 68, 77, 79, 94, 95, 105, 107, 123, 134, 142, 147, 156, 158, 187, 192, 210, 212, 223, 225, 227, 228, 229, 233, 423, 430, 441, 451, 455, 469, 485, 493, 510, 510, 538, 547]}, "(0, ζ, 0)": {"ζ = 0": [0, 0, 0, 78, 79, 96, 105, 121, 126, 142, 145, 157, 162, 188, 189, 195, 197, 205, 221, 226, 229, 230, 233, 235, 425, 431, 443, 449, 461, 476, 481, 489, 504, 510, 518, 541], "ζ = 1/2*": [36, 53, 74, 83, 89, 94, 105, 111, 114, 134, 141, 142, 160, 178, 192, 199, 203, 204, 222, 225, 229, 231, 233, 233, 422, 432, 441, 450, 460, 472, 487, 490, 503, 512, 531, 541], "ζ = 1": [66, 68, 77, 79, 94, 95, 105, 107, 123, 134, 142, 147, 156, 158, 187, 192, 210, 212, 223, 225, 227, 228, 229, 233, 423, 430, 441, 451, 455, 469, 485, 493, 510, 510, 538, 547]}, "(0, 0, ζ)": {"ζ = 0": [0, 0, 0, 78, 79, 96, 107, 121, 124, 140, 145, 157, 162, 188, 189, 194, 197, 205, 225, 226, 227, 230, 233, 234, 427, 431, 445, 448, 473, 476, 489, 491, 491, 505, 523, 533], "ζ = 1/4*": [37, 37, 72, 75, 77, 98, 106, 122, 127, 145, 145, 152, 155, 186, 188, 191, 196, 197, 222, 223, 227, 229, 237, 238, 421, 432, 443, 451, 471, 471, 490, 491, 497, 505, 523, 532], "ζ = 1/2": [62, 62, 64, 64, 96, 96, 128, 128, 141, 141, 146, 146, 157, 157, 185, 185, 199, 199, 220, 220, 228, 228, 239, 239, 426, 426, 446, 446, 468, 468, 490, 490, 505, 505, 527, 527]}}, "density_of_states": {"bin_width_cm-1": 40, "percent_of_modes": [0, 6, 15, 14, 12, 19, 0, 0, 0, 0, 7, 9, 10, 6]}, "mean_frequency_cm-1": 263, "mean_frequency_by_element_cm-1": {"Zn": 156, "Be": 459, "Se": 168}, "debye_temperature_of_the_mean_frequency_K": 505, "widest_gap_cm-1": 177, "branch_groups": [{"branches": 24, "range_cm-1": [0, 241], "kinetic_energy_percent": {"Se": 72, "Zn": 25}}, {"branches": 12, "range_cm-1": [418, 549], "kinetic_energy_percent": {"Be": 94}}], "zero_point_energy_meV_per_atom": 48.9, "vibrational_free_energy_meV_per_atom": {"50 K": 49, "100 K": 46, "200 K": 32, "298 K": 9, "600 K": -100, "1000 K": -302}, "vibrational_entropy_J_per_K_mol_atoms": {"50 K": 2.3, "100 K": 7.9, "200 K": 18.3, "298 K": 26.2, "600 K": 42.1, "1000 K": 54.5}, "isochoric_heat_capacity_J_per_K_mol_atoms": {"50 K": 5.0, "100 K": 11.5, "200 K": 18.2, "298 K": 21.2, "600 K": 23.9, "1000 K": 24.5}, "isochoric_specific_heat_at_298_K_J_per_g_K": 0.397, "mean_on_site_force_constant_N_per_m": {"Zn": 113, "Be": 116, "Se": 161}, "rms_displacement_along_one_axis_at_298_K_Å": {"Zn": 0.098, "Be": 0.096, "Se": 0.081}, "rms_displacement_along_one_axis_at_0_K_Å": {"Zn": 0.046, "Be": 0.068, "Se": 0.039}, "rms_displacement_by_axis_at_298_K_Å": {"Zn": {"a": 0.097, "b": 0.098, "c": 0.1}, "Be": {"a": 0.096, "b": 0.095, "c": 0.097}, "Se": {"a": 0.08, "b": 0.08, "c": 0.082}}}, "ground_state": {"method": "r²SCAN", "program": "dft", "energy_above_hull_meV_per_atom": 14, "magnetic_order": "none"}, "notes_on_the_results": {"notes": ["The zone's boundary is listed only where a wave doubles the cell. The softest mode there has 66% of its kinetic energy on Se and 30% on Zn. Zn moves furthest."]}, "run_times": {"this_property": ["r²SCAN single point, 37 runs (12 atoms, 4×4×4 k-mesh): 20 to 25 s each on 4 vCPUs (AMD EPYC), summing to 14 min.", "r²SCAN single point, 126 runs (24 atoms, 32 k-points): 12 to 25 s each on 16 vCPUs (AMD EPYC), summing to 35 min.", "r²SCAN DFPT permittivity and Born charges with their ground state (12 atoms, 36 k-points, further k-points of its own for the field's response): 7.1 min on 4 vCPUs (AMD EPYC 7R43).", "phonopy, phonon spectrum and thermal properties from given force constants (12 atoms): 4 s on 4 vCPUs (AMD EPYC).", "phonopy, phonon density of states from given force constants (12 atoms): 3 s on 4 vCPUs (AMD EPYC).", "phonopy, phonon dispersion from given force constants (12 atoms): 1 s on 4 vCPUs (AMD EPYC).", "Together these used 11 vCPU-hours."]}}